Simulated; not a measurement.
{"formula": "LaYCo", "space_group": "Cm", "property": "altermagnetism and spin splitting", "method": {"name": "r²SCAN", "program": "dft", "known_error": "Its classing of a given order agreed with a second analysis for all 137 antiferromagnets in our tests, so it is as sure as the calculated order and structure."}, "notes": ["These values belong to the calculated collinear order, which may well not be the real one, and another order would have others.", "The remaining notes are on the crystal's structure and ground state.", "r²SCAN puts the magnetic metals Cr, Fe and Co too low in energy beside many of their compounds, so one that has been made can seem unstable, most of all where that element is among its competing phases.", "r²SCAN can give a metal moments that are too large, or that the real one lacks, and can choose the wrong order."], "structure": {"cell": {"a": 13.181, "b": 3.605, "c": 8.349, "beta": 125.81}, "sites": [["La", "2a", 0, 0, 0], ["La", "2a", 0.4206, 0, 0.341], ["Y", "2a", 0.1717, 0, 0.8084], ["Y", "2a", 0.7565, 0, 0.484], ["Co", "2a", 0.4672, 0, 0.6955], ["Co", "2a", 0.7034, 0, 0.1016]], "relaxed_in": "r²SCAN", "starting_structure": "a calculated one from the Alexandria database"}, "values": {"is_altermagnet": false, "largest_spin_moment_within_a_sphere_μB": 1.23}, "ground_state": {"method": "r²SCAN", "program": "dft", "energy_above_hull_meV_per_atom": 78, "magnetic_order": "antiferromagnetic"}, "notes_on_the_results": {"notes": ["In the calculated order, spins are parallel out to 3.61 Å, and opposed in all of the Co1–Co2 pairs at 4.44 Å and in none at 4.67 Å. An element's sites are numbered as they come in the structure. The real crystal's pattern can be another.", "It isn't an altermagnet, since a translation takes one spin's atoms to the other's, which makes the two spins' bands the same at every k-point. None of the orders that were searched is one.", "The remaining notes are on the crystal's structure and ground state.", "Another structure of this formula, one from Alexandria in space group Immm, lies 7 meV per atom below the crystal."]}}